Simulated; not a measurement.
{"formula": "C13H11ClN2OPt", "space_group": "P-1", "property": "relaxed structure and formation energy", "method": {"name": "r²SCAN+rVV10", "program": "dft", "known_error": "On molecular and organic crystals with hydrogen in our tests, none with a Hubbard U, it put 14 formation energies 0.1 eV per atom below their measured enthalpies, and made volumes 5% too small, on average. Its competing phases and elements may have used any of our builds. Put on one zero, their energies agreed within 0.13 meV per atom in nine of ten, but about one magnetic run in fifty ended in another state."}, "notes": ["The values with spin–orbit coupling rest on a further run, with no atom moved. All the others leave it out.", "The hull is built from a list of measured and predicted phases of these elements, in the same method. Most of those were relaxed by a learned potential and then loosely by DFT, which in a few left the potential's cell as it was.", "In our tests the cohesive energies of 22 transition metals missed by 0.4 eV per atom on average, and a compound carries its elements' errors in proportion.", "The formation energy leaves out zero-point energy, which matters with so much hydrogen.", "The cohesive energy is relative to free atoms, and not to free molecules.", "An organic compound can lie far above the hull and still keep, since its bonds change only over high barriers.", "The groups are judged by their atoms' distances, and leave out bonds to metals.", "A label such as N1 counts that element's sites, in the structure's order.", "The formation energy is relative to N₂ molecules, H₂ molecules, fcc Pt, graphite, O₂ molecules and Cl₂ molecules.", "Our list of phases has no other structure of this formula, so none was compared."], "caution": "Some of these results are doubtful; see the notes after them.", "values": {"formation_energy_eV_per_atom": -0.103, "energy_above_hull_meV_per_atom": 228, "cohesive_energy_eV_per_atom": 5.13, "band_gap_eV": 1.06, "gap_is_direct": true, "least_direct_gap_eV": 1.06, "density_g_per_cm3": 2.56, "volume_Å3_per_atom": 9.87, "magnetic_order": "none", "formation_energy_with_spin_orbit_eV_per_atom": -0.102, "band_gap_with_spin_orbit_eV": 1.05, "least_direct_gap_with_spin_orbit_eV": 1.05, "covalent_groups_of_non_metals_per_formula_unit": {"C13H11N2O": 1}, "dimensions_of_bonding": 0, "is_polar": false, "nearest_neighbours_Å": {"H–C": 1.08, "N–C": 1.3, "C–O": 1.33, "C–C": 1.38, "N–Pt": 1.94, "Pt–Cl": 2.31}, "neighbours": {"N1 and N2": "2 C at 1.30 to 1.39 Å (120 to 130° apart) and 1 Pt at 1.94 to 2.00 Å", "H1, H2, H3, H4, H5, H6, H7, H8, H9, H10 and H11": "1 C at 1.08 to 1.10 Å", "Pt": "2 N at 1.94 and 2.00 Å, 1 O at 2.02 Å and 1 Cl at 2.31 Å [PtN₂OCl square, angles 82 to 100°]", "C1, C3, C4, C10, C11 and C13": "1 H at 1.08 to 1.09 Å and 2 C at 1.38 to 1.40 Å (C–C–C 119 to 123°)", "C2 and C6": "1 H at 1.08 Å, 1 N at 1.30 to 1.33 Å and 1 C at 1.39 to 1.44 Å (N–C–C 115 to 122°)", "C5 and C7": "1 N at 1.38 to 1.39 Å and 2 C at 1.38 to 1.44 Å", "C8": "3 H (2 at 1.09 and 1 at 1.10 Å) and 1 C at 1.50 Å", "C9": "1 O at 1.33 Å and 2 C at 1.40 and 1.42 Å", "C12": "3 C (1 at 1.39, 1 at 1.40 and 1 at 1.50 Å)", "O": "1 C at 1.33 Å and 1 Pt at 2.02 Å (C–O–Pt 109°)", "Cl": "1 Pt at 2.31 Å"}, "lowest_mixture_of_other_formulas": [{"formula": "C", "share_of_atoms": 0.431}, {"formula": "NH3·H2O", "space_group": "Pbca", "share_of_atoms": 0.241, "formation_energy_eV_per_atom": -0.675}, {"formula": "NH4Cl", "space_group": "P-43m", "share_of_atoms": 0.207, "formation_energy_eV_per_atom": -0.706, "structure_is_from": "the Materials Project"}, {"formula": "CH4", "space_group": "I-43m", "share_of_atoms": 0.086, "formation_energy_eV_per_atom": -0.258, "structure_is_from": "the Materials Project"}, {"formula": "Pt", "share_of_atoms": 0.035}], "energy_above_that_mixture_meV_per_atom": 228}, "structure": {"cell": {"a": 7.055, "b": 8.403, "c": 10.127, "alpha": 83.53, "beta": 73.94, "gamma": 85.35}, "sites": [["N", "2i", 0.1209, 0.3828, 0.1777], ["N", "2i", 0.2819, 0.5376, 0.944], ["H", "2i", 0.0138, 0.3812, 0.3883], ["H", "2i", 0.0191, 0.0572, 0.7847], ["H", "2i", 0.0891, 0.8997, 0.5784], ["H", "2i", 0.1385, 0.0793, -0.0169], ["H", "2i", 0.2845, 0.3375, 0.8365], ["H", "2i", 0.274, 0.3718, 0.5502], ["H", "2i", 0.2865, 0.1626, 0.5919], ["H", "2i", 0.3672, 0.0009, 0.4043], ["H", "2i", 0.431, 0.5226, 0.6648], ["H", "2i", 0.488, 0.2759, 0.5897], ["H", "2i", 0.5129, 0.0327, 0.8439], ["Pt", "2i", 0.2179, 0.6051, 0.1288], ["C", "2i", 0.0152, 0.0677, 0.2041], ["C", "2i", 0.0353, 0.3107, 0.3016], ["C", "2i", 0.0209, 0.8468, 0.6816], ["C", "2i", 0.1039, 0.1428, 0.0746], ["C", "2i", 0.1546, 0.3005, 0.0627], ["C", "2i", 0.2459, 0.3902, 0.934], ["C", "2i", 0.3734, 0.6549, 0.843], ["C", "2i", 0.3728, 0.264, 0.5384], ["C", "2i", 0.3956, 0.7985, 0.8976], ["C", "2i", 0.4447, 0.6356, 0.7026], ["C", "2i", 0.4428, 0.0979, 0.3347], ["C", "2i", 0.4606, 0.2413, 0.3884], ["C", "2i", 0.4877, 0.9236, 0.8044], ["O", "2i", 0.3347, 0.8124, 0.0323], ["Cl", "2i", 0.1661, 0.6861, 0.3466]], "relaxed_in": "r²SCAN+rVV10", "before_relaxation": {"source": "a measured one from the Crystallography Open Database", "space_group": "P-1", "cell": {"a": 7.145, "b": 8.506, "c": 10.243, "alpha": 83.23, "beta": 76.51, "gamma": 87.06}, "sites": [["N", "2i", 0.114, 0.3833, 0.1838], ["N", "2i", 0.2798, 0.5327, 0.9542], ["H", "2i", 0.0001, 0.3704, 0.3815], ["H", "2i", 0.0287, 0.0367, 0.775], ["H", "2i", 0.0944, 0.8894, 0.5916], ["H", "2i", 0.1262, 0.0839, 0.0114], ["H", "2i", 0.2778, 0.3392, 0.8657], ["H", "2i", 0.3015, 0.367, 0.5228], ["H", "2i", 0.315, 0.18, 0.5636], ["H", "2i", 0.3859, 0.0225, 0.3809], ["H", "2i", 0.4252, 0.5288, 0.6878], ["H", "2i", 0.4927, 0.2885, 0.561], ["H", "2i", 0.4979, 0.0143, 0.8436], ["Pt", "2i", 0.2129, 0.6043, 0.1332], ["C", "2i", 0.0074, 0.0709, 0.2138], ["C", "2i", 0.0252, 0.3122, 0.3054], ["C", "2i", 0.0301, 0.8425, 0.6781], ["C", "2i", 0.0989, 0.1424, 0.0875], ["C", "2i", 0.1495, 0.2982, 0.0735], ["C", "2i", 0.2439, 0.3861, 0.948], ["C", "2i", 0.3714, 0.6499, 0.8537], ["C", "2i", 0.3875, 0.2733, 0.5175], ["C", "2i", 0.3925, 0.7918, 0.9044], ["C", "2i", 0.4402, 0.6276, 0.7184], ["C", "2i", 0.449, 0.1072, 0.3206], ["C", "2i", 0.4691, 0.2494, 0.3718], ["C", "2i", 0.4831, 0.9153, 0.8134], ["O", "2i", 0.3295, 0.8091, 0.0367], ["Cl", "2i", 0.1504, 0.6883, 0.345]]}}, "measured": ["Measured at 150 K: a = 7.145 Å, b = 8.506 Å, c = 10.243 Å, α = 83.23°, β = 76.51° and γ = 87.06° (Dalton Transactions, 2009; COD 7002984). The relaxed volume is 4.7% smaller. In the measured cell, the relaxed fractional coordinates put every atom but H within 0.23 Å of its measured place, and every H within 0.34 Å. A measured place of H is often rough, above all where it was found with X-rays, which hardly see H and put it too near the atom that it is bonded to."], "notes_on_the_results": {"notes": ["DFT reaches this structure both by itself and after a learned potential has taken the relaxation's first steps. No distortion of lower symmetry was looked for, except any that an order of spins or orbitals brings, so the crystal may be unstable against one.", "The strongest bonds, judged by their lengths, form separate PtC₁₃ON₂H₁₁Cl groups, and the shortest contact between those is H–H at 2.26 Å. Between atoms other than H it is C–O at 3.11 Å.", "No moments survive from a start with parallel spins.", "The band gap is direct, at the zone-boundary point k = (0, 0.5, 0). Here k is in the reciprocal axes of the conventional cell.", "In our tests on crystals of molecules, so narrow a gap in r²SCAN+rVV10 was typically 25 to 40% narrower than HSE06's."]}, "run_times": {"relaxation_and_ground_state": ["The learned potential PET-MAD, first guess at the structure, which DFT may not use (58 atoms): 28 s on 4 vCPUs (Intel Xeon).", "r²SCAN+rVV10 single point, 3 runs (58 atoms): from 9 s (12 k-points) to 15 s (18 k-points, spin-polarised) on 16 vCPUs, summing to 36 s.", "r²SCAN+rVV10 relaxation, 4 runs (58 atoms): from 12 s (40 k-points, 2 steps) to 72 s (32 k-points, 16 steps) on 16 vCPUs (AMD EPYC), summing to 2.3 min.", "r²SCAN+rVV10 single point with band energies, 2 runs (58 atoms, 18 k-points): 8 s (bands at 7 k-points) and 21 s (bands at 77 k-points) on 16 vCPUs (AMD EPYC).", "r²SCAN+rVV10+SOC single point with band energies (58 atoms, 12 k-points, bands at 11 k-points): 27 s on 16 vCPUs (AMD EPYC).", "Together these used 63 vCPU-minutes."]}}